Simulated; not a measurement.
{"material": "amorphous Hf₈₁Al₁₉ oxide", "family": "optical oxide films and glasses", "design": {"base": "Hf", "second": "Al", "second_percent": 19, "third": null, "third_percent": 0, "fourth": null, "fourth_percent": 0}, "nominal_atomic_percent": {"Al": 6.54, "Hf": 27.88, "O": 65.58}, "method": "One cell of this glass, which learned potentials quenched from the melt and DFT then relaxed. One cell's values scatter about the glass's. Springs kept the hot anions from pairing. So fast a quench leaves more disorder than a real glass has, and the composition may really crystallise or unmix. VASP then calculated the cells in r²SCAN+rVV10 at one k-point, without spin. A cell counts as relaxed if no force is over 0.15 eV/Å. A learned potential proposes how the ions follow a strain or a field, and directions in which it slides are pinned. That can leave one cell's modulus a fifth too high. The moduli are Voigt's averages, an upper bound. Neighbours are counted within 1.32 times the cation's usual distance to its three nearest anions, and their means are over the cations. The mean bond length averages each kind of bond's median. The formation energy is from the elements' crystals and molecules, whose runs had their own cutoff and k-meshes, with no correction. The electrons' responses are plain r²SCAN's. The spectrum is of independent electrons on a finer mesh, with the empty bands raised by HSE06's shift. Tauc's line is fitted where α is 30,000 to 200,000 per cm, and no gap is given where it ends well below the cells' lowest transitions. The index is at 633 nm, from ε∞ in a finite field, with that spectrum's dispersion.", "check_against_measurements": {"summary": "Against measurements on dense films and bulk glasses of oxides and oxynitrides, this method's mean error, and its root-mean-square error in a change, were: density 1% low and 5% (45 cases); Young's modulus 18% low and 21% (29 cases); index 1% high and 3% (34 cases); dielectric constant κ 3% low and 37% (76 cases); Tauc gap 13% low and 23% (31 cases, and 1 with no value). Over amorphous materials of all sorts, they were 1% high and 2% for 50 bond lengths, and 1% high and 13% for 53 coordination numbers. No formation energy or thermal conductivity was compared.", "properties": {"density": {"bar": "met", "least_change_taken_as_resolved": "12%"}, "Young's modulus": {"bar": "missed, with an error in a change of 21% (23% among films), against a bar of 11% and 64% for predicting no change", "least_change_taken_as_resolved": "26%"}, "refractive index": {"bar": "missed, with an error in a change of 4.1% among films, against a bar of 3.5% and 19% for predicting no change", "least_change_taken_as_resolved": "7%"}, "dielectric constant κ": {"bar": "missed, with an error in a change of 37% (45% among films), against a bar of 15% and 90% for predicting no change", "least_change_taken_as_resolved": "57%"}, "Tauc gap": {"bar": "missed, with an error in a change of 23%, against a bar of 9% and 39% for predicting no change", "least_change_taken_as_resolved": "26%"}, "mean bond length": {"bar": "missed, with an error in a change of 2.7% among films, against a bar of 2% and 22% for predicting no change", "least_change_taken_as_resolved": "4%"}, "mean coordination number": {"bar": "missed, with an error in a change of 13% (15% among films), against a bar of 10% and 69% for predicting no change", "least_change_taken_as_resolved": "17%"}}}, "atoms_in_the_cell": {"Al": 8, "Hf": 28, "O": 68}, "density_g_per_cm3": 8.959, "youngs_modulus_gpa": 169.687, "mean_coordination": 6.361, "mean_bond_length_angstrom": 2.079, "formation_energy_ev_per_atom": -3.644, "static_dielectric_constant": 19.292, "refractive_index": 2.075, "tauc_gap_ev": 5.506, "bulk_modulus_gpa": 143.862, "shear_modulus_gpa": 65.093, "electronic_dielectric_constant": 4.191, "hse06_gap_between_levels_at_gamma_ev": 5.409, "failures": [], "structure_from_the_learned_potential": {"cubic_cell_side_angstrom": 10.537, "positions_angstrom": {"Al": [[10.505, 0.01, 6.66], [1.811, 3.623, 2.527], [2.729, 5.362, 7.825], [7.367, 0.23, 2.41], [6.076, 5.533, 3.3], [1.395, 7.597, 9.714], [5.984, 4.006, 0.658], [6.72, 1.348, 9.846]], "Hf": [[3.317, 1.836, 7.457], [8.108, 5.137, 6.24], [7.28, 7.424, 0.386], [6.007, 2.783, 4.156], [1.614, 4.062, 10.192], [2.596, 9.081, 2.055], [6.608, 7.816, 7.592], [2.791, 8.788, 7.175], [1.294, 4.29, 5.468], [3.837, 6.278, 4.507], [5.889, 3.881, 8.029], [6.983, 1.1, 6.643], [3.994, 6.206, 0.626], [9.563, 1.984, 4.399], [10.003, 7.752, 5.987], [4.91, 9.812, 4.935], [4.673, 9.273, 9.859], [2.208, 1.043, 4.324], [9.047, 9.869, 9.394], [9.917, 9.137, 2.169], [8.695, 5.02, 2.358], [1.497, 0.495, 9.714], [7.557, 7.956, 3.817], [0.95, 6.405, 2.883], [9.331, 5.533, 9.219], [4.225, 1.469, 1.516], [9.733, 1.832, 1.008], [10.117, 2.755, 7.895]], "O": [[3.227, 10.297, 8.571], [1.189, 4.184, 7.744], [5.202, 1.331, 5.256], [5.749, 5.582, 10.417], [8.349, 5.482, 0.444], [6.319, 5.722, 7.184], [7.786, 6.848, 8.941], [2.718, 7.494, 3.289], [0.031, 10.503, 0.709], [8.465, 4.026, 8.031], [4.524, 5.845, 2.477], [7.906, 0.865, 0.586], [2.963, 0.017, 0.641], [6.677, 3.111, 9.847], [5.989, 1.44, 2.5], [8.993, 2.97, 2.514], [6.781, 8.988, 9.419], [9.172, 0.56, 2.768], [5.259, 8.029, 0.801], [0.145, 4.718, 2.292], [3.147, 2.356, 2.987], [0.576, 6.051, 9.949], [0.389, 6.293, 4.883], [1.096, 1.072, 7.609], [3.166, 0.105, 5.968], [7.804, 9.038, 1.949], [6.618, 4.064, 2.3], [7.613, 1.668, 4.629], [3.854, 8.158, 5.619], [7.114, 6.601, 2.299], [0.787, 9.193, 9.188], [6.787, 3.289, 6.301], [2.089, 7.118, 8.08], [4.421, 3.223, 0.742], [7.909, 7.332, 5.887], [9.156, 8.319, 0.111], [2.462, 2.318, 9.301], [10.014, 1.255, 9.394], [3.977, 3.879, 7.632], [9.844, 3.684, 5.777], [6.298, 9.68, 6.528], [5.751, 7.102, 4.364], [0.948, 7.967, 1.477], [1.206, 2.53, 1.085], [2.796, 5.602, 6.102], [9.152, 1.363, 6.624], [2.27, 4.913, 3.787], [9.493, 6.989, 2.725], [2.959, 7.962, 0.039], [3.79, 10.323, 3.26], [10.135, 3.628, 9.879], [0.355, 0.658, 5.058], [1.228, 10.087, 3.008], [0.987, 9.029, 6.318], [5.328, 0.541, 10.499], [5.392, 1.765, 7.902], [9.39, 8.826, 4.34], [2.471, 2.613, 5.784], [2.324, 5.014, 1.317], [7.786, 5.089, 4.255], [4.684, 8.073, 8.193], [3.14, 5.263, 9.526], [9.666, 6.153, 7.236], [7.64, 0.706, 8.528], [0.875, 2.774, 3.856], [6.593, 9.761, 3.835], [5.103, 4.537, 4.511], [9.297, 9.326, 7.447]]}}, "structure_relaxed_by_dft": {"cubic_cell_side_angstrom": 10.531, "positions_angstrom": {"Al": [[10.502, 0.0, 6.652], [1.814, 3.621, 2.532], [2.718, 5.356, 7.824], [7.365, 0.241, 2.411], [6.076, 5.541, 3.303], [1.387, 7.587, 9.709], [5.982, 4.014, 0.659], [6.719, 1.353, 9.829]], "Hf": [[3.313, 1.833, 7.452], [8.108, 5.115, 6.23], [7.266, 7.425, 0.39], [5.982, 2.782, 4.154], [1.616, 4.057, 10.191], [2.604, 9.069, 2.05], [6.611, 7.802, 7.58], [2.795, 8.784, 7.176], [1.29, 4.286, 5.464], [3.836, 6.274, 4.508], [5.881, 3.873, 8.02], [6.982, 1.087, 6.622], [3.984, 6.204, 0.633], [9.56, 1.971, 4.388], [10.006, 7.737, 5.992], [4.911, 9.791, 4.924], [4.679, 9.275, 9.846], [2.206, 1.035, 4.318], [9.03, 9.862, 9.398], [9.915, 9.137, 2.167], [8.691, 5.019, 2.356], [1.492, 0.488, 9.71], [7.563, 7.957, 3.818], [0.948, 6.4, 2.875], [9.315, 5.52, 9.215], [4.215, 1.47, 1.501], [9.728, 1.842, 0.99], [10.104, 2.737, 7.888]], "O": [[3.231, 10.294, 8.567], [1.178, 4.176, 7.747], [5.203, 1.315, 5.263], [5.749, 5.596, 10.421], [8.337, 5.48, 0.447], [6.32, 5.717, 7.191], [7.79, 6.856, 8.938], [2.707, 7.486, 3.29], [0.023, 10.502, 0.701], [8.452, 4.014, 8.032], [4.526, 5.859, 2.486], [7.903, 0.857, 0.574], [2.962, 0.01, 0.634], [6.669, 3.115, 9.846], [5.982, 1.444, 2.481], [8.982, 2.97, 2.496], [6.783, 8.997, 9.41], [9.167, 0.561, 2.768], [5.247, 8.041, 0.811], [0.149, 4.704, 2.305], [3.161, 2.363, 2.994], [0.573, 6.038, 9.95], [0.378, 6.275, 4.883], [1.094, 1.067, 7.604], [3.172, 0.094, 5.965], [7.794, 9.04, 1.944], [6.608, 4.067, 2.306], [7.604, 1.692, 4.613], [3.838, 8.146, 5.61], [7.113, 6.604, 2.3], [0.782, 9.183, 9.187], [6.781, 3.294, 6.284], [2.079, 7.109, 8.069], [4.414, 3.241, 0.747], [7.916, 7.319, 5.889], [9.153, 8.305, 0.122], [2.45, 2.31, 9.299], [10.007, 1.244, 9.381], [3.964, 3.87, 7.636], [9.834, 3.674, 5.775], [6.292, 9.663, 6.519], [5.758, 7.124, 4.372], [0.949, 7.968, 1.475], [1.213, 2.531, 1.096], [2.793, 5.587, 6.102], [9.145, 1.349, 6.597], [2.272, 4.909, 3.79], [9.489, 6.997, 2.727], [2.953, 7.953, 0.031], [3.799, 10.314, 3.25], [10.124, 3.608, 9.878], [0.364, 0.65, 5.055], [1.236, 10.097, 2.991], [0.988, 9.019, 6.321], [5.325, 0.554, 10.485], [5.398, 1.765, 7.893], [9.401, 8.818, 4.347], [2.462, 2.601, 5.785], [2.319, 5.022, 1.326], [7.784, 5.101, 4.247], [4.682, 8.069, 8.187], [3.136, 5.263, 9.523], [9.663, 6.135, 7.239], [7.645, 0.727, 8.51], [0.879, 2.763, 3.851], [6.616, 9.777, 3.847], [5.109, 4.555, 4.521], [9.288, 9.323, 7.444]]}}, "run_times": ["melt and quench on the learned potential PET-MAD-S 1.6, 6 runs (96 to 104 atoms): 3,238 to 9,272 s each on 4 vCPUs (AMD EPYC, Intel Xeon).", "r²SCAN+rVV10 relaxation in VASP, 6 runs (96 to 104 atoms): 256 to 427 s each on 16 vCPUs (AMD EPYC, Intel Xeon).", "r²SCAN response to a field in VASP, 4 runs (96 to 104 atoms): 739 to 1,444 s each on 16 vCPUs (AMD EPYC, Intel Xeon).", "r²SCAN+rVV10 force constants in VASP, 4 runs (96 to 104 atoms): 453 to 1,129 s each on 16 vCPUs (AMD EPYC, Intel Xeon).", "r²SCAN+rVV10 elastic constants in VASP, 6 runs (96 to 104 atoms): 698 to 1,282 s each on 16 vCPUs (AMD EPYC, Intel Xeon).", "HSE06 levels in VASP, 4 runs (96 to 104 atoms): 159 to 341 s each on 16 vCPUs (AMD EPYC, Intel Xeon).", "r²SCAN optical spectrum in VASP, 4 runs (96 to 104 atoms): 460 to 995 s each on 16 vCPUs (AMD EPYC, Intel Xeon)."]}